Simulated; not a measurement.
{"formula": "Ti3V2Mo3", "space_group": "Immm", "property": "plasma frequency and Fermi velocity", "method": {"name": "r²SCAN", "program": "The DFT code and BoltzTraP2 26.3.1", "known_error": "In our tests on 28 metals, its plasma frequencies missed the measured ones by 13% in the median and were mostly too high, most of all in the magnets Fe and FeSn, at 1.7 and 2.6 times the measured."}, "notes": ["BoltzTraP2 interpolated the bands from 1872 irreducible k-points. The sums over the Fermi surface are at 300 K, without spin–orbit coupling. The plasma frequency is Drude's, unscreened. All electrons are taken to have one mean free path λ, which isn't calculated. Correlations that make electrons heavier are left out."], "values": {"plasma_frequency_eV": 4.88, "rms_fermi_velocity_1e5_m_per_s": 3.28, "resistivity_times_mean_free_path_1e-16_ohm_m2": 7.27, "lowest_plasma_frequency_eV": 4.17, "highest_plasma_frequency_eV": 5.71, "resistivity_times_mean_free_path_along_best_axis_1e-16_ohm_m2": 5.11, "resistivity_times_mean_free_path_along_worst_axis_1e-16_ohm_m2": 9.99}, "structure": {"cell": {"a": 3.158, "b": 4.582, "c": 16.914}, "sites": [["Ti", "2a", 0, 0, 0], ["Ti", "4j", 0.5, 0, 0.3755], ["V", "4i", 0, 0, 0.2438], ["Mo", "2c", 0.5, 0.5, 0], ["Mo", "4j", 0.5, 0, 0.1346]], "relaxed_in": "r²SCAN", "starting_structure": "a calculated one from the Alexandria database"}, "ground_state": {"method": "r²SCAN", "program": "dft", "energy_above_hull_meV_per_atom": 60, "magnetic_order": "none"}, "notes_on_the_results": {"notes": ["The plasma frequency is 5.71 eV along a, 4.63 along b and 4.17 along c, with a root mean square of 4.88. On their own k-mesh, these sums have 1.30 states per eV and atom at the Fermi level.", "The resistivity times λ is 5.11 × 10⁻¹⁶ Ω m² along a, 8.57 along b and 9.99 along c, with a harmonic mean of 7.27."]}, "run_times": {"this_property": ["r²SCAN single point with band energies (8 atoms, 400 k-points, bands at 103 k-points): 15 s on 4 vCPUs (AMD EPYC).", "r²SCAN single point with band energies, 7 runs (8 atoms, 400 k-points): from 10 s (bands at 278 k-points) to 17 s (bands at 936 k-points) on 16 vCPUs (AMD EPYC), summing to 92 s.", "BoltzTraP2, band interpolation and Boltzmann transport, 4 runs (8 atoms, 10 bands): from 3 s (103 irreducible k-points) to 23 s (1,872 irreducible k-points) on 4 vCPUs (AMD EPYC), summing to 38 s.", "Together these used 28 vCPU-minutes."]}}